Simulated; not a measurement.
{"fragment": "I2", "formula": "I2", "face": "CsCl-type RuSi(110)", "about": "Part of a network of reactions for the thermal atomic layer deposition of RuSi on itself. The slab was cut from the crystal at rev-vdW-DF2's lattice (a = 2.931 Å), and is 6.3 Å thick, with its lowest 50% of atoms held and Ru and Si outermost. In rev-vdW-DF2 it had the lowest surface energy of 8 endings of 5 low-index faces that aren't polar, each in its smallest cell, at chemical potentials midway between those of the film's equilibria with its two neighbouring solids. In rev-vdW-DF2's tests of this slab with Cl, CO and an adatom, a finer k-mesh than the energies' moved an energy of adsorption by up to 0.03 eV (1.5%), a wider cell (where the site was the same) by 0.02 eV (1.1%), and more held layers by 0.04 eV (2.2%), where the percentages are of those energies' mean size. The film is taken to be this form of the crystal, though it may grow in another, or be amorphous.", "method": "Plane-wave PAW DFT. rev-vdW-DF2 made the structures and vibrations, from starts that learned potentials proposed, and r²SCAN+rVV10, optB88-vdW and RPBE are single points on those structures. optB88-vdW is close kin to rev-vdW-DF2, so their agreement shows little, and RPBE has no dispersion, so it binds large fragments too weakly. A star marks what is adsorbed. Each fragment is alone in its cell on a clean face, where a film that grows is crowded and rough. Energies are electronic, with no zero-point energy unless they say so. The slab is Ru32Si32, with its lowest 32 atoms held, in a cell of 0.97 nm² by 25 Å, with a dipole correction. Its k-mesh is 2×2 shifted for structures and 3×3 for energies, which are extrapolated from a Gaussian smearing of 0.2 eV. Each energy had a search for lower electronic states. rev-vdW-DF2's also tested for a magnet, and the other methods have spin only where it found one. Free molecules and solids were relaxed in rev-vdW-DF2 too, in cells and meshes of their own, and each method has one cutoff for them and the slab. Atoms count as bonded within 1.22 times the sum of their covalent radii plus 0.1 Å, and hollows of different stacking aren't told apart. Wavenumbers are with the slab held still, so by the reduced mass the stretch of a bond to one of its atoms is too low, by up to about half where that atom is much the lighter.", "search": "The learned potential PET-MAD relaxed 40 starts, which were made by docking it at random sites. It then tried 16 changes to the lowest. Another learned potential relaxed 48 more starts. DFT relaxed 2 of the proposed structures.", "known_errors": ["Against 9 binding energies of H, O and small molecules on Ru, Rh and Ir, derived from measurements, the mean absolute error was 0.33 eV (29% of the mean size) in rev-vdW-DF2, 0.49 (43%) in r²SCAN+rVV10, 0.33 (29%) in optB88-vdW and 0.29 (25%) in RPBE. In rev-vdW-DF2, all of them were too strong. RPBE's error is mostly that of NH₃ and two alkanes, which it binds too weakly or not at all. In rev-vdW-DF2, 7 differences between them of over 0.2 eV (0.61 on average) were 25% off, and 100% had the right sign. So rev-vdW-DF2 missed our pass mark (0.2 eV and 25%, with differences under 50% off and 85% right in sign). Trends between faces are barely tested. No measured case had a halogen, a precursor or a large ligand, or was on Mo or a compound.", "A random 75 early fragments were searched again, about three times as hard and from another seed. In rev-vdW-DF2 that found a state over 0.1 eV lower (3% of a mean formation energy) in 6 of them, by at most 0.8 eV. The larger ones among them had had about 50 to 65 starts on PET-MAD, where later ones have 112."], "first_starts_that_became_something_else_on_PET-MAD": {"2 I*": 36}, "outcome": "No minimum was found in which it stays whole. In rev-vdW-DF2 the lowest of its starts relaxed to 2 I*.", "run_times": ["a search for a fragment's poses with the learned potential PET-MAD (66 atoms): 136 s on 16 vCPUs (AMD EPYC).", "relaxations with a learned potential, and not DFT (66 atoms): 3 s on one shared H100.", "rev-vdW-DF2 relaxation of a slab, 3 runs (64 to 66 atoms): 22 to 149 s each on 16 vCPUs (AMD EPYC).", "rev-vdW-DF2 single point on a slab, with a search for lower electronic states, 2 runs (64 atoms): 13 to 164 s each on 16 vCPUs (AMD EPYC).", "r²SCAN+rVV10 single point on a slab, with a search for lower electronic states (64 atoms): 79 s on 16 vCPUs (AMD EPYC).", "optB88-vdW single point on a slab, with a search for lower electronic states (64 atoms): 22 s on 16 vCPUs (AMD EPYC).", "RPBE single point on a slab, with a search for lower electronic states (64 atoms): 19 s on 16 vCPUs (AMD EPYC)."]}